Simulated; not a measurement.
{"material": "amorphous Al₆₃Hf₁₅Zr₁₅Y₇ oxynitride with 40% N", "nominal_atomic_percent": {"Al": 26.53, "Hf": 6.32, "N": 23.16, "O": 34.74, "Y": 2.95, "Zr": 6.32}, "how_its_cells_were_made": "The learned potential PET-MAD-S 1.6 cooled 6 melts of about 97 atoms (starting temperature 3300 to 3800 K) at 72 to 84 K/ps, with its pressure corrected to DFT's, to 45% of their starting temperature, and then to 300 K in a few ps. VASP, in r²SCAN+rVV10 without spin, then relaxed each glass's atoms and volume at 0 K. Springs kept the hot anions from pairing. So fast a quench leaves more disorder than a real glass has, and the composition may really crystallise or unmix.", "cells": 6, "density": {"method": "The volume that VASP's r²SCAN+rVV10 gave after the learned potential's quench.", "known_error": "It was 4% from the measured density (root mean square) in 45 oxide glasses and dense films.", "g_per_cm3": 4.93}, "thermal_conductivity": {"method": "Calculated by the harmonic theory of Allen and Feldman, in r²SCAN+rVV10 without spin, by our plane-wave PAW DFT code. That relaxed each cell's atoms again at its volume, to 0.003 eV/Å, and found its force constants by perturbation theory, at 500 eV and Γ. They were interpolated to 4×4×4 wavevectors, with the long-ranged forces of the Born charges. A mode's diffusivity sums its couplings to the others by the heat flux, and we gave that sum's delta function a Gaussian's standard deviation of 1.4 to 1.5 meV, which is four spacings of the lower half of the modes. The modes have Bose–Einstein statistics, and the structure is frozen at every temperature. Anharmonicity, the long free paths of sound waves, any electrons' heat and a film's interfaces are left out.", "known_error": "It usually reads low, and it failed its check on films. For about 55 bulk oxide glasses at room temperature, it gave a median 0.8 of the measured value, and 0.65 to 1.1 for eight in ten. About a quarter of those were measured as diffusivities, which we multiplied by our own heat capacities. For 19 oxide and nitride films the median was 0.8 too, but that range was 0.5 to 1.6, and it predicted the changes between one laboratory's films no better than assuming none. In–Zn and In–Ga–Zn oxides read 0.45 to 0.75, and no oxide of Hf or Zr could be checked. Other temperatures are nearly unchecked, and the cold values can be much lower still, as Si₃N₄'s was at 100 K.", "numerical_tests": "In tests on three to fourteen oxide cells each, other k-points, a higher cutoff or HSE06 moved the value at 300 K by under 2%. Twice the atoms moved Al₂O₃'s by 2%, and SiO₂'s by −1 ± 8%. VASP's force constants, with our own sum, agreed within 3% in two cells.", "cautions": ["Some of these results are doubtful; see the notes after them."], "at_300_k_w_per_m_k": 0.965, "its_standard_error_over_the_cells": 0.009, "by_cell_at_300_k_w_per_m_k": {"1": 0.974, "2": 0.992, "3": 0.947, "4": 0.956, "5": 0.933, "6": 0.986}, "thermal_diffusivity_at_300_k_mm2_per_s": 0.409, "by_temperature_w_per_m_k": {"100 K": 0.404, "150 K": 0.606, "200 K": 0.762, "250 K": 0.878, "300 K": 0.965, "400 K": 1.08, "500 K": 1.14, "600 K": 1.18}, "notes_on_the_results": {"cautions": ["In cell 3, some interpolated modes away from Γ are imaginary, and are left out.", "In cell 3, halving or doubling the Gaussian changes the value at 100 K by 13%."]}}, "minimum_thermal_conductivity": {"method": "Cahill and Pohl's formula, for comparison, with the speeds of sound from Voigt's averages of VASP's r²SCAN+rVV10 elastic constants. For those a learned potential proposed how the ions follow a strain.", "known_error": "For about 75 oxides and nitrides, the value at 300 K was a median 1.0 times the measured one, and 0.7 to 1.6 for eight in ten. Such cells' Young's moduli average about a fifth under the measured ones, so the speeds are probably a tenth low.", "longitudinal_and_transverse_speeds_km_per_s": [6.42, 3.47], "at_300_k_w_per_m_k": 1.2, "at_high_temperature_w_per_m_k": 1.4}, "thermodynamics": {"method": "Our harmonic sums over the same r²SCAN+rVV10 modes of our DFT code, at constant volume.", "known_error": "They weren't checked against measurements. They leave out anharmonicity, expansion, the glass transition and the configurational entropy.", "heat_capacity_j_per_g_k": {"100 K": 0.163, "150 K": 0.266, "200 K": 0.354, "250 K": 0.424, "300 K": 0.479, "400 K": 0.553, "500 K": 0.597, "600 K": 0.624}, "vibrational_entropy_at_300_k_j_per_k_and_mole_of_atoms": 15.8, "zero_point_energy_mev_per_atom": 82.2}, "vibrations": {"method": "Our sums over the same harmonic r²SCAN+rVV10 modes and Allen–Feldman diffusivities of our DFT code, with the cells pooled. A participation ratio is 1 where all atoms share a mode's energy equally.", "known_error": "They weren't checked against measurements. In four cells of various glasses, VASP's wavenumbers agreed within about 5 cm⁻¹ (root mean square). So small a cell describes the lowest band poorly, and overstates a localised mode's participation ratio.", "columns": ["per cent of the modes", "their mean diffusivity in mm²/s", "per cent of the conductivity at 300 K", "their mean participation ratio at Γ", "per cent of the infrared intensity at Γ, by the Born charges of every cell"], "by_wavenumber_per_cm": {"0 to 100": [5.1, 0.736, 13.2, 0.16, 0.8], "100 to 200": [14.0, 0.458, 21.8, 0.27, 3.7], "200 to 300": [14.7, 0.447, 20.8, 0.42, 7.1], "300 to 400": [13.8, 0.412, 16.2, 0.42, 11.8], "400 to 500": [12.6, 0.355, 11.1, 0.39, 16.0], "500 to 600": [11.5, 0.299, 7.1, 0.34, 18.9], "600 to 700": [10.5, 0.277, 4.9, 0.29, 19.1], "700 to 800": [8.6, 0.251, 2.9, 0.24, 13.1], "800 to 900": [7.2, 0.229, 1.8, 0.17, 7.4], "900 to 1000": [1.8, 0.131, 0.2, 0.06, 2.0], "1000 to 1100": [0.1, 0.045, 0.0, 0.02, 0.1]}}, "dielectric_response": {"method": "Perturbation theory in r²SCAN+rVV10 by our DFT code, on a shifted 2×2×2 mesh, with the ions' part from the harmonic modes at Γ. One soft mode can dominate that part in a cell, so these are medians over every cell.", "known_error": "These weren't themselves checked against measurements. In 356 oxide cells both constants were a median 2% above those of a method in VASP, whose static constant erred by about 25% against measured oxides. That one was 1.6 to 1.8 times too high for five of nine films with much La or Zr, and only 0.4 to 0.6 of the four highest measured constants, those of Nb₂O₅, SrTa₂O₆, LaLuO₃ and a bismuth borate.", "electronic_dielectric_constant": 4.33, "static_dielectric_constant": 15.1, "mean_born_charges_e": {"Al": 2.74, "Hf": 4.46, "N": -2.68, "O": -2.26, "Y": 3.8, "Zr": 4.56}}, "run_times": ["r²SCAN+rVV10 relaxation, perturbation theory with a field and Allen–Feldman sums in our DFT code, 6 runs (95 to 102 atoms): 368 to 558 s each on 16 vCPUs (AMD EPYC)."]}